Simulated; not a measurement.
{"series": "A free film of ZrO2 with faces that come from the fluorite cube's {110}, 8 layers of cations thick, at its crystal's own lattice, with 3 × (H2O taken up) on each face of the cell", "what_changes": "the phase and its face", "about": "These values are gathered from the members' own records, and the series may have further members that aren't given here. A pair of members is compared in the methods that have both. The methods disagree on it if two put it in opposite orders, each by more than any stated margin, and it's otherwise too close to tell if one is within that margin. Signs are counted likewise. A percentage is null where the mean size is within the margin. Agreement between methods doesn't show that they're right.", "quantities": [{"quantity": "the mean surface energy of its two faces, against free H2O at 0 K, in J/m²", "methods_and_checks": ["Single points, in VASP unless another code is named, on r²SCAN+rVV10 structures that the learned potential PET-MAD searched, at 0 K with static nuclei. One-shot HSE06 is HSE06's energy and levels on r²SCAN+rVV10's orbitals, without self-consistency. r²SCAN+rVV10's adsorption energies of water, with no vibrations, against 10 heats measured on oxides' powders: 39% off on average (our mark is 25%), and 10 are too large in size; the changes between them are 59% off (mark 50%), and 26 of 33 go the right way. This missed our marks. r²SCAN+rVV10's adsorption energies of water and ammonia, with no vibrations, against 6 from thermal desorption off single faces of TiO2 and MgO: 24% off on average (our mark is 25%), and 5 are too large in size; the changes between them are 40% off (mark 50%), and 6 of 6 go the right way. This met our marks. r²SCAN+rVV10's surface energies with water, against 7 measured on powders: 62% off on average (our mark is 25%), and 0 are too large in size; the changes between them are 92% off (mark 50%), and 13 of 17 go the right way. This missed our marks. A search with twice the effort, from another seed, found a lower form, by over 0.02 J/m², in 3 of 34 films with an ending or moved ions that keep their phase. The largest gain was 0.09 J/m², or 8% of their mean surface energy. The records give the forms so found, but a film with no such start may have missed as much."], "members": [{"member": "cubic (Fm-3m), (110)", "note": "It has left its phase, as it was cut, and its middle fits the polar orthorhombic (Pca2₁) crystal. Some of its molecules are on no cation, and its levels depend on how those are turned, so they aren't compared."}, {"member": "monoclinic (P2₁/c), (-101)", "r²SCAN+rVV10": -0.281, "r²SCAN": -0.324, "PBEsol": -0.365, "LDA": -0.667, "one-shot HSE06": -0.21}, {"member": "monoclinic (P2₁/c), (011)", "r²SCAN+rVV10": -0.191, "r²SCAN": -0.235, "PBEsol": -0.255, "LDA": -0.529, "one-shot HSE06": -0.137}, {"member": "monoclinic (P2₁/c), (101)", "r²SCAN+rVV10": 0.065, "r²SCAN": -0.011, "PBEsol": -0.036, "LDA": -0.213, "one-shot HSE06": 0.042}, {"member": "monoclinic (P2₁/c), (110)", "r²SCAN+rVV10": -0.27, "r²SCAN": -0.31, "PBEsol": -0.346, "LDA": -0.624, "one-shot HSE06": -0.2}, {"member": "non-polar orthorhombic (Pbcn), (011)", "note": "A film that we count as having left this phase is 0.06 J/m² lower in r²SCAN+rVV10. ZrO2's free Pbcn crystal isn't quite a minimum in r²SCAN+rVV10. The bare film that its change counts from lies on another cut of the crystal, so that change includes rearranging the film from one cut to the other. The bare film that its change counts from is only metastable, 0.10 J/m² over one that has left the phase, in r²SCAN+rVV10.", "r²SCAN+rVV10": -0.14, "r²SCAN": -0.178, "PBEsol": -0.205, "LDA": -0.452, "one-shot HSE06": -0.052}, {"member": "non-polar orthorhombic (Pbcn), (101)", "note": "ZrO2's free Pbcn crystal isn't quite a minimum in r²SCAN+rVV10. ", "r²SCAN+rVV10": -0.137, "r²SCAN": -0.164, "PBEsol": -0.225, "LDA": -0.489, "one-shot HSE06": -0.017}, {"member": "polar orthorhombic (Pca2₁), (011)", "note": "Its faces have over 11 μC/cm² of uncancelled charge. The bare film that its change counts from is only metastable, 0.37 J/m² over one that has left the phase, in r²SCAN+rVV10."}, {"member": "polar orthorhombic (Pca2₁), (101)", "note": "A film that we count as having left this phase is 0.31 J/m² lower in r²SCAN+rVV10. Its faces have over 11 μC/cm² of uncancelled charge. Any faces with which it leaves its phase are passed over, so its faces needn't be those that it has at other thicknesses. The bare film that its change counts from is only metastable, 0.24 J/m² over one that has left the phase, in r²SCAN+rVV10."}, {"member": "polar orthorhombic (Pca2₁), (110)", "r²SCAN+rVV10": -0.319, "r²SCAN": -0.366, "PBEsol": -0.408, "LDA": -0.705, "one-shot HSE06": -0.266}, {"member": "tetragonal (P4₂/nmc), (100)", "note": "A film that we count as having left this phase is 0.03 J/m² lower in r²SCAN+rVV10. Some of its molecules are on no cation, and its levels depend on how those are turned, so they aren't compared.", "r²SCAN+rVV10": -0.115, "r²SCAN": -0.19, "PBEsol": -0.261, "LDA": -0.464, "one-shot HSE06": -0.131}, {"member": "tetragonal (P4₂/nmc), (112)", "note": "A film that we count as having left this phase is 0.22 J/m² lower in r²SCAN+rVV10. Any faces with which it leaves its phase are passed over, so its faces needn't be those that it has at other thicknesses. The bare film that its change counts from is only metastable, 0.11 J/m² over one that has left the phase, in r²SCAN+rVV10. Some of its molecules are on no cation, and its levels depend on how those are turned, so they aren't compared.", "r²SCAN+rVV10": -0.182, "r²SCAN": -0.262, "PBEsol": -0.276, "LDA": -0.47, "one-shot HSE06": -0.211}], "agreement": {"margin": 0.02, "all methods": {"on_each_member's_sign": {"agree": 7, "disagree": 1, "too_close_to_tell": 1}, "on_each_pair's_order": {"agree": 25, "disagree": 4, "too_close_to_tell": 7}}, "r²SCAN against r²SCAN+rVV10": {"on_each_member's_sign": {"agree": 8, "disagree": 0, "too_close_to_tell": 1}, "on_each_pair's_order": {"agree": 31, "disagree": 1, "too_close_to_tell": 4}, "mean_difference": -0.0522, "mean_absolute_difference_as_percent_of_the_mean_size": 27.6, "mean_absolute_difference_in_changes_between_members_as_percent_of_their_mean_size": 17.0}, "PBEsol against r²SCAN+rVV10": {"on_each_member's_sign": {"agree": 8, "disagree": 1}, "on_each_pair's_order": {"agree": 29, "disagree": 2, "too_close_to_tell": 5}, "mean_difference": -0.0897, "mean_absolute_difference_as_percent_of_the_mean_size": 47.5, "mean_absolute_difference_in_changes_between_members_as_percent_of_their_mean_size": 20.3}, "LDA against r²SCAN+rVV10": {"on_each_member's_sign": {"agree": 8, "disagree": 1}, "on_each_pair's_order": {"agree": 29, "disagree": 0, "too_close_to_tell": 7}, "mean_difference": -0.338, "mean_absolute_difference_as_percent_of_the_mean_size": 179.0, "mean_absolute_difference_in_changes_between_members_as_percent_of_their_mean_size": 35.0}, "one-shot HSE06 against r²SCAN+rVV10": {"on_each_member's_sign": {"agree": 8, "disagree": 0, "too_close_to_tell": 1}, "on_each_pair's_order": {"agree": 28, "disagree": 2, "too_close_to_tell": 6}, "mean_difference": 0.0431, "mean_absolute_difference_as_percent_of_the_mean_size": 30.8, "mean_absolute_difference_in_changes_between_members_as_percent_of_their_mean_size": 47.6}}}, {"quantity": "the film's energy over the compound's usual crystal, against free H2O at 0 K, in meV per cation", "methods_and_checks": ["Single points, in VASP unless another code is named, on r²SCAN+rVV10 structures that the learned potential PET-MAD searched, at 0 K with static nuclei. One-shot HSE06 is HSE06's energy and levels on r²SCAN+rVV10's orbitals, without self-consistency. r²SCAN+rVV10's adsorption energies of water, with no vibrations, against 10 heats measured on oxides' powders: 39% off on average (our mark is 25%), and 10 are too large in size; the changes between them are 59% off (mark 50%), and 26 of 33 go the right way. This missed our marks. r²SCAN+rVV10's adsorption energies of water and ammonia, with no vibrations, against 6 from thermal desorption off single faces of TiO2 and MgO: 24% off on average (our mark is 25%), and 5 are too large in size; the changes between them are 40% off (mark 50%), and 6 of 6 go the right way. This met our marks. r²SCAN+rVV10's surface energies with water, against 7 measured on powders: 62% off on average (our mark is 25%), and 0 are too large in size; the changes between them are 92% off (mark 50%), and 13 of 17 go the right way. This missed our marks. A search with twice the effort, from another seed, found a lower form, by over 0.02 J/m², in 3 of 34 films with an ending or moved ions that keep their phase. The largest gain was 0.09 J/m², or 8% of their mean surface energy. The records give the forms so found, but a film with no such start may have missed as much."], "members": [{"member": "cubic (Fm-3m), (110)", "note": "It has left its phase, as it was cut, and its middle fits the polar orthorhombic (Pca2₁) crystal. Some of its molecules are on no cation, and its levels depend on how those are turned, so they aren't compared.", "r²SCAN+rVV10": -22.9, "r²SCAN": -21.0, "PBEsol": -36.8, "LDA": -136.1, "one-shot HSE06": 9.8}, {"member": "monoclinic (P2₁/c), (-101)", "r²SCAN+rVV10": -77.4, "r²SCAN": -89.5, "PBEsol": -100.6, "LDA": -184.0, "one-shot HSE06": -58.1}, {"member": "monoclinic (P2₁/c), (011)", "r²SCAN+rVV10": -56.7, "r²SCAN": -69.5, "PBEsol": -75.4, "LDA": -156.6, "one-shot HSE06": -40.6}, {"member": "monoclinic (P2₁/c), (101)", "r²SCAN+rVV10": 21.2, "r²SCAN": -3.7, "PBEsol": -11.8, "LDA": -68.9, "one-shot HSE06": 13.5}, {"member": "monoclinic (P2₁/c), (110)", "r²SCAN+rVV10": -81.3, "r²SCAN": -93.1, "PBEsol": -104.0, "LDA": -187.7, "one-shot HSE06": -60.2}, {"member": "non-polar orthorhombic (Pbcn), (011)", "note": "A film that we count as having left this phase is 0.06 J/m² lower in r²SCAN+rVV10. ZrO2's free Pbcn crystal isn't quite a minimum in r²SCAN+rVV10. The bare film that its change counts from lies on another cut of the crystal, so that change includes rearranging the film from one cut to the other. The bare film that its change counts from is only metastable, 0.10 J/m² over one that has left the phase, in r²SCAN+rVV10.", "r²SCAN+rVV10": 100.5, "r²SCAN": 72.7, "PBEsol": 98.1, "LDA": 62.8, "one-shot HSE06": 92.8}, {"member": "non-polar orthorhombic (Pbcn), (101)", "note": "ZrO2's free Pbcn crystal isn't quite a minimum in r²SCAN+rVV10. ", "r²SCAN+rVV10": 99.2, "r²SCAN": 73.9, "PBEsol": 88.5, "LDA": 43.4, "one-shot HSE06": 103.1}, {"member": "polar orthorhombic (Pca2₁), (011)", "note": "Its faces have over 11 μC/cm² of uncancelled charge. The bare film that its change counts from is only metastable, 0.37 J/m² over one that has left the phase, in r²SCAN+rVV10.", "r²SCAN+rVV10": 46.4, "r²SCAN": 43.4, "PBEsol": 27.4, "LDA": -64.4, "one-shot HSE06": 78.9}, {"member": "polar orthorhombic (Pca2₁), (101)", "note": "A film that we count as having left this phase is 0.31 J/m² lower in r²SCAN+rVV10. Its faces have over 11 μC/cm² of uncancelled charge. Any faces with which it leaves its phase are passed over, so its faces needn't be those that it has at other thicknesses. The bare film that its change counts from is only metastable, 0.24 J/m² over one that has left the phase, in r²SCAN+rVV10.", "r²SCAN+rVV10": 51.0, "r²SCAN": 49.0, "PBEsol": 37.8, "LDA": -53.0, "one-shot HSE06": 86.2}, {"member": "polar orthorhombic (Pca2₁), (110)", "r²SCAN+rVV10": -57.8, "r²SCAN": -56.3, "PBEsol": -65.9, "LDA": -164.4, "one-shot HSE06": -14.7}, {"member": "tetragonal (P4₂/nmc), (100)", "note": "A film that we count as having left this phase is 0.03 J/m² lower in r²SCAN+rVV10. Some of its molecules are on no cation, and its levels depend on how those are turned, so they aren't compared.", "r²SCAN+rVV10": 27.4, "r²SCAN": 24.2, "PBEsol": 2.6, "LDA": -80.6, "one-shot HSE06": 58.5}, {"member": "tetragonal (P4₂/nmc), (112)", "note": "A film that we count as having left this phase is 0.22 J/m² lower in r²SCAN+rVV10. Any faces with which it leaves its phase are passed over, so its faces needn't be those that it has at other thicknesses. The bare film that its change counts from is only metastable, 0.11 J/m² over one that has left the phase, in r²SCAN+rVV10. Some of its molecules are on no cation, and its levels depend on how those are turned, so they aren't compared.", "r²SCAN+rVV10": 8.2, "r²SCAN": 4.1, "PBEsol": -1.1, "LDA": -80.7, "one-shot HSE06": 35.7}], "agreement": {"margin": 3.0, "all methods": {"on_each_member's_sign": {"agree": 6, "disagree": 6}, "on_each_pair's_order": {"agree": 60, "disagree": 4, "too_close_to_tell": 2}}, "r²SCAN against r²SCAN+rVV10": {"on_each_member's_sign": {"agree": 11, "disagree": 1}, "on_each_pair's_order": {"agree": 63, "disagree": 1, "too_close_to_tell": 2}, "mean_difference": -10.3, "mean_absolute_difference_as_percent_of_the_mean_size": 20.1, "mean_absolute_difference_in_changes_between_members_as_percent_of_their_mean_size": 16.1}, "PBEsol against r²SCAN+rVV10": {"on_each_member's_sign": {"agree": 9, "disagree": 1, "too_close_to_tell": 2}, "on_each_pair's_order": {"agree": 63, "disagree": 1, "too_close_to_tell": 2}, "mean_difference": -16.6, "mean_absolute_difference_as_percent_of_the_mean_size": 30.6, "mean_absolute_difference_in_changes_between_members_as_percent_of_their_mean_size": 13.2}, "LDA against r²SCAN+rVV10": {"on_each_member's_sign": {"agree": 7, "disagree": 5}, "on_each_pair's_order": {"agree": 62, "disagree": 1, "too_close_to_tell": 3}, "mean_difference": -94.0, "mean_absolute_difference_as_percent_of_the_mean_size": 173.5, "mean_absolute_difference_in_changes_between_members_as_percent_of_their_mean_size": 31.1}, "one-shot HSE06 against r²SCAN+rVV10": {"on_each_member's_sign": {"agree": 11, "disagree": 1}, "on_each_pair's_order": {"agree": 62, "disagree": 1, "too_close_to_tell": 3}, "mean_difference": 20.6, "mean_absolute_difference_as_percent_of_the_mean_size": 42.8, "mean_absolute_difference_in_changes_between_members_as_percent_of_their_mean_size": 25.3}}}, {"quantity": "the film's gap, in eV", "methods_and_checks": ["Single points, in VASP unless another code is named, on r²SCAN+rVV10 structures that the learned potential PET-MAD searched, at 0 K with static nuclei. One-shot HSE06 is HSE06's energy and levels on r²SCAN+rVV10's orbitals, without self-consistency. The crystals' ionisation energies in HSE06, one-shot or self-consistent, against 9 from photoemission on oxides and GaN: 7% off on average (our mark is 10%), and 3 are too large in size; the changes between them are 71% off (mark 50%), and 24 of 27 go the right way. This missed our marks. A search with twice the effort, from another seed, found a lower form, by over 0.02 J/m², in 3 of 34 films with an ending or moved ions that keep their phase. The largest gain was 0.09 J/m², or 8% of their mean surface energy. The records give the forms so found, but a film with no such start may have missed as much. With hydrogen on the faces, the levels depend on which of several nearly tied arrangements is lowest. In 33 of our first 94 watered films with several forms, those within 0.1 eV of each other differed by over 0.5 eV in the vacuum's step, and by up to 1.9 eV, or 30% of an ionisation energy. One-shot gaps are wider than self-consistent ones by 10% in TiO2, 32% in CeO2, and within 5% of them in our other compounds that had both."], "members": [{"member": "cubic (Fm-3m), (110)", "note": "It has left its phase, as it was cut, and its middle fits the polar orthorhombic (Pca2₁) crystal. Some of its molecules are on no cation, and its levels depend on how those are turned, so they aren't compared."}, {"member": "monoclinic (P2₁/c), (-101)", "r²SCAN+rVV10": 4.33, "one-shot HSE06": 5.51}, {"member": "monoclinic (P2₁/c), (011)", "r²SCAN+rVV10": 4.39, "one-shot HSE06": 5.58}, {"member": "monoclinic (P2₁/c), (101)", "r²SCAN+rVV10": 4.53, "one-shot HSE06": 5.71}, {"member": "monoclinic (P2₁/c), (110)", "r²SCAN+rVV10": 4.32, "one-shot HSE06": 5.5}, {"member": "non-polar orthorhombic (Pbcn), (011)", "note": "A film that we count as having left this phase is 0.06 J/m² lower in r²SCAN+rVV10. ZrO2's free Pbcn crystal isn't quite a minimum in r²SCAN+rVV10. The bare film that its change counts from lies on another cut of the crystal, so that change includes rearranging the film from one cut to the other. The bare film that its change counts from is only metastable, 0.10 J/m² over one that has left the phase, in r²SCAN+rVV10.", "r²SCAN+rVV10": 4.71, "one-shot HSE06": 5.96}, {"member": "non-polar orthorhombic (Pbcn), (101)", "note": "ZrO2's free Pbcn crystal isn't quite a minimum in r²SCAN+rVV10. ", "r²SCAN+rVV10": 4.85, "one-shot HSE06": 6.07}, {"member": "polar orthorhombic (Pca2₁), (011)", "note": "Its faces have over 11 μC/cm² of uncancelled charge. The bare film that its change counts from is only metastable, 0.37 J/m² over one that has left the phase, in r²SCAN+rVV10.", "r²SCAN+rVV10": 3.0, "one-shot HSE06": 4.25}, {"member": "polar orthorhombic (Pca2₁), (101)", "note": "A film that we count as having left this phase is 0.31 J/m² lower in r²SCAN+rVV10. Its faces have over 11 μC/cm² of uncancelled charge. Any faces with which it leaves its phase are passed over, so its faces needn't be those that it has at other thicknesses. The bare film that its change counts from is only metastable, 0.24 J/m² over one that has left the phase, in r²SCAN+rVV10.", "r²SCAN+rVV10": 3.0, "one-shot HSE06": 4.29}, {"member": "polar orthorhombic (Pca2₁), (110)", "r²SCAN+rVV10": 4.53, "one-shot HSE06": 5.75}, {"member": "tetragonal (P4₂/nmc), (100)", "note": "A film that we count as having left this phase is 0.03 J/m² lower in r²SCAN+rVV10. Some of its molecules are on no cation, and its levels depend on how those are turned, so they aren't compared."}, {"member": "tetragonal (P4₂/nmc), (112)", "note": "A film that we count as having left this phase is 0.22 J/m² lower in r²SCAN+rVV10. Any faces with which it leaves its phase are passed over, so its faces needn't be those that it has at other thicknesses. The bare film that its change counts from is only metastable, 0.11 J/m² over one that has left the phase, in r²SCAN+rVV10. Some of its molecules are on no cation, and its levels depend on how those are turned, so they aren't compared."}], "agreement": {"margin": 0.05, "one-shot HSE06 against r²SCAN+rVV10": {"on_each_member's_sign": {"agree": 9, "disagree": 0}, "on_each_pair's_order": {"agree": 33, "disagree": 0, "too_close_to_tell": 3}, "mean_difference": 1.22, "mean_absolute_difference_as_percent_of_the_mean_size": 29.1, "mean_absolute_difference_in_changes_between_members_as_percent_of_their_mean_size": 6.2}}}, {"quantity": "the crystal's ionisation energy through the film's faces, as their mean, in eV", "methods_and_checks": ["Single points, in VASP unless another code is named, on r²SCAN+rVV10 structures that the learned potential PET-MAD searched, at 0 K with static nuclei. One-shot HSE06 is HSE06's energy and levels on r²SCAN+rVV10's orbitals, without self-consistency. The crystals' ionisation energies in HSE06, one-shot or self-consistent, against 9 from photoemission on oxides and GaN: 7% off on average (our mark is 10%), and 3 are too large in size; the changes between them are 71% off (mark 50%), and 24 of 27 go the right way. This missed our marks. A search with twice the effort, from another seed, found a lower form, by over 0.02 J/m², in 3 of 34 films with an ending or moved ions that keep their phase. The largest gain was 0.09 J/m², or 8% of their mean surface energy. The records give the forms so found, but a film with no such start may have missed as much. With hydrogen on the faces, the levels depend on which of several nearly tied arrangements is lowest. In 33 of our first 94 watered films with several forms, those within 0.1 eV of each other differed by over 0.5 eV in the vacuum's step, and by up to 1.9 eV, or 30% of an ionisation energy. One-shot gaps are wider than self-consistent ones by 10% in TiO2, 32% in CeO2, and within 5% of them in our other compounds that had both."], "members": [{"member": "cubic (Fm-3m), (110)", "note": "It has left its phase, as it was cut, and its middle fits the polar orthorhombic (Pca2₁) crystal. Some of its molecules are on no cation, and its levels depend on how those are turned, so they aren't compared."}, {"member": "monoclinic (P2₁/c), (-101)", "r²SCAN+rVV10": 6.4, "one-shot HSE06": 7.13}, {"member": "monoclinic (P2₁/c), (011)", "r²SCAN+rVV10": 5.98, "one-shot HSE06": 6.71}, {"member": "monoclinic (P2₁/c), (101)", "r²SCAN+rVV10": 6.18, "one-shot HSE06": 6.91}, {"member": "monoclinic (P2₁/c), (110)", "r²SCAN+rVV10": 6.23, "one-shot HSE06": 6.96}, {"member": "non-polar orthorhombic (Pbcn), (011)", "note": "A film that we count as having left this phase is 0.06 J/m² lower in r²SCAN+rVV10. ZrO2's free Pbcn crystal isn't quite a minimum in r²SCAN+rVV10. The bare film that its change counts from lies on another cut of the crystal, so that change includes rearranging the film from one cut to the other. The bare film that its change counts from is only metastable, 0.10 J/m² over one that has left the phase, in r²SCAN+rVV10.", "r²SCAN+rVV10": 6.62, "one-shot HSE06": 7.37}, {"member": "non-polar orthorhombic (Pbcn), (101)", "note": "ZrO2's free Pbcn crystal isn't quite a minimum in r²SCAN+rVV10. ", "r²SCAN+rVV10": 6.62, "one-shot HSE06": 7.36}, {"member": "polar orthorhombic (Pca2₁), (011)", "note": "Its faces have over 11 μC/cm² of uncancelled charge. The bare film that its change counts from is only metastable, 0.37 J/m² over one that has left the phase, in r²SCAN+rVV10."}, {"member": "polar orthorhombic (Pca2₁), (101)", "note": "A film that we count as having left this phase is 0.31 J/m² lower in r²SCAN+rVV10. Its faces have over 11 μC/cm² of uncancelled charge. Any faces with which it leaves its phase are passed over, so its faces needn't be those that it has at other thicknesses. The bare film that its change counts from is only metastable, 0.24 J/m² over one that has left the phase, in r²SCAN+rVV10."}, {"member": "polar orthorhombic (Pca2₁), (110)", "r²SCAN+rVV10": 5.87, "one-shot HSE06": 6.62}, {"member": "tetragonal (P4₂/nmc), (100)", "note": "A film that we count as having left this phase is 0.03 J/m² lower in r²SCAN+rVV10. Some of its molecules are on no cation, and its levels depend on how those are turned, so they aren't compared."}, {"member": "tetragonal (P4₂/nmc), (112)", "note": "A film that we count as having left this phase is 0.22 J/m² lower in r²SCAN+rVV10. Any faces with which it leaves its phase are passed over, so its faces needn't be those that it has at other thicknesses. The bare film that its change counts from is only metastable, 0.11 J/m² over one that has left the phase, in r²SCAN+rVV10. Some of its molecules are on no cation, and its levels depend on how those are turned, so they aren't compared."}], "agreement": {"margin": 0.05, "one-shot HSE06 against r²SCAN+rVV10": {"on_each_member's_sign": {"agree": 7, "disagree": 0}, "on_each_pair's_order": {"agree": 19, "disagree": 0, "too_close_to_tell": 2}, "mean_difference": 0.737, "mean_absolute_difference_as_percent_of_the_mean_size": 11.8, "mean_absolute_difference_in_changes_between_members_as_percent_of_their_mean_size": 2.9}}}, {"quantity": "the mean surface stress, in N/m", "methods_and_checks": ["Single points, in VASP unless another code is named, on r²SCAN+rVV10 structures that the learned potential PET-MAD searched, at 0 K with static nuclei. One-shot HSE06 is HSE06's energy and levels on r²SCAN+rVV10's orbitals, without self-consistency. It hasn't been checked against measurements. A search with twice the effort, from another seed, found a lower form, by over 0.02 J/m², in 3 of 34 films with an ending or moved ions that keep their phase. The largest gain was 0.09 J/m², or 8% of their mean surface energy. The records give the forms so found, but a film with no such start may have missed as much."], "members": [{"member": "cubic (Fm-3m), (110)", "note": "It has left its phase, as it was cut, and its middle fits the polar orthorhombic (Pca2₁) crystal. Some of its molecules are on no cation, and its levels depend on how those are turned, so they aren't compared."}, {"member": "monoclinic (P2₁/c), (-101)", "r²SCAN+rVV10": 0.52}, {"member": "monoclinic (P2₁/c), (011)", "r²SCAN+rVV10": 0.1}, {"member": "monoclinic (P2₁/c), (101)", "r²SCAN+rVV10": 0.21}, {"member": "monoclinic (P2₁/c), (110)", "r²SCAN+rVV10": 0.64}, {"member": "non-polar orthorhombic (Pbcn), (011)", "note": "A film that we count as having left this phase is 0.06 J/m² lower in r²SCAN+rVV10. ZrO2's free Pbcn crystal isn't quite a minimum in r²SCAN+rVV10. The bare film that its change counts from lies on another cut of the crystal, so that change includes rearranging the film from one cut to the other. The bare film that its change counts from is only metastable, 0.10 J/m² over one that has left the phase, in r²SCAN+rVV10.", "r²SCAN+rVV10": 2.62}, {"member": "non-polar orthorhombic (Pbcn), (101)", "note": "ZrO2's free Pbcn crystal isn't quite a minimum in r²SCAN+rVV10. ", "r²SCAN+rVV10": 2.19}, {"member": "polar orthorhombic (Pca2₁), (011)", "note": "Its faces have over 11 μC/cm² of uncancelled charge. The bare film that its change counts from is only metastable, 0.37 J/m² over one that has left the phase, in r²SCAN+rVV10."}, {"member": "polar orthorhombic (Pca2₁), (101)", "note": "A film that we count as having left this phase is 0.31 J/m² lower in r²SCAN+rVV10. Its faces have over 11 μC/cm² of uncancelled charge. Any faces with which it leaves its phase are passed over, so its faces needn't be those that it has at other thicknesses. The bare film that its change counts from is only metastable, 0.24 J/m² over one that has left the phase, in r²SCAN+rVV10."}, {"member": "polar orthorhombic (Pca2₁), (110)", "r²SCAN+rVV10": -0.42}, {"member": "tetragonal (P4₂/nmc), (100)", "note": "A film that we count as having left this phase is 0.03 J/m² lower in r²SCAN+rVV10. Some of its molecules are on no cation, and its levels depend on how those are turned, so they aren't compared.", "r²SCAN+rVV10": 1.28}, {"member": "tetragonal (P4₂/nmc), (112)", "note": "A film that we count as having left this phase is 0.22 J/m² lower in r²SCAN+rVV10. Any faces with which it leaves its phase are passed over, so its faces needn't be those that it has at other thicknesses. The bare film that its change counts from is only metastable, 0.11 J/m² over one that has left the phase, in r²SCAN+rVV10. Some of its molecules are on no cation, and its levels depend on how those are turned, so they aren't compared.", "r²SCAN+rVV10": -0.2}]}, {"quantity": "the energy of the change from the bare film, against free H2O at 0 K, in eV for each (H2O taken up)", "methods_and_checks": ["Single points, in VASP unless another code is named, on r²SCAN+rVV10 structures that the learned potential PET-MAD searched, at 0 K with static nuclei. One-shot HSE06 is HSE06's energy and levels on r²SCAN+rVV10's orbitals, without self-consistency. r²SCAN+rVV10's adsorption energies of water, with no vibrations, against 10 heats measured on oxides' powders: 39% off on average (our mark is 25%), and 10 are too large in size; the changes between them are 59% off (mark 50%), and 26 of 33 go the right way. This missed our marks. r²SCAN+rVV10's adsorption energies of water and ammonia, with no vibrations, against 6 from thermal desorption off single faces of TiO2 and MgO: 24% off on average (our mark is 25%), and 5 are too large in size; the changes between them are 40% off (mark 50%), and 6 of 6 go the right way. This met our marks. r²SCAN+rVV10's surface energies with water, against 7 measured on powders: 62% off on average (our mark is 25%), and 0 are too large in size; the changes between them are 92% off (mark 50%), and 13 of 17 go the right way. This missed our marks. A search with twice the effort, from another seed, found a lower form, by over 0.02 J/m², in 3 of 34 films with an ending or moved ions that keep their phase. The largest gain was 0.09 J/m², or 8% of their mean surface energy. The records give the forms so found, but a film with no such start may have missed as much."], "members": [{"member": "monoclinic (P2₁/c), (-101)", "r²SCAN+rVV10": -1.424, "r²SCAN": -1.317, "PBEsol": -1.256, "LDA": -1.607, "one-shot HSE06": -1.161}, {"member": "monoclinic (P2₁/c), (011)", "r²SCAN+rVV10": -1.573, "r²SCAN": -1.439, "PBEsol": -1.377, "LDA": -1.751, "one-shot HSE06": -1.281}, {"member": "monoclinic (P2₁/c), (101)", "r²SCAN+rVV10": -1.61, "r²SCAN": -1.475, "PBEsol": -1.422, "LDA": -1.789, "one-shot HSE06": -1.323}, {"member": "monoclinic (P2₁/c), (110)", "r²SCAN+rVV10": -1.589, "r²SCAN": -1.444, "PBEsol": -1.378, "LDA": -1.754, "one-shot HSE06": -1.261}, {"member": "non-polar orthorhombic (Pbcn), (011)", "note": "A film that we count as having left this phase is 0.06 J/m² lower in r²SCAN+rVV10. ZrO2's free Pbcn crystal isn't quite a minimum in r²SCAN+rVV10. The bare film that its change counts from lies on another cut of the crystal, so that change includes rearranging the film from one cut to the other. The bare film that its change counts from is only metastable, 0.10 J/m² over one that has left the phase, in r²SCAN+rVV10.", "r²SCAN+rVV10": -1.615, "r²SCAN": -1.506, "PBEsol": -1.376, "LDA": -1.67, "one-shot HSE06": -1.345}, {"member": "polar orthorhombic (Pca2₁), (011)", "note": "Its faces have over 11 μC/cm² of uncancelled charge. The bare film that its change counts from is only metastable, 0.37 J/m² over one that has left the phase, in r²SCAN+rVV10.", "r²SCAN+rVV10": -1.494, "r²SCAN": -1.348, "PBEsol": -1.305, "LDA": -1.697, "one-shot HSE06": -1.189}, {"member": "polar orthorhombic (Pca2₁), (101)", "note": "A film that we count as having left this phase is 0.31 J/m² lower in r²SCAN+rVV10. Its faces have over 11 μC/cm² of uncancelled charge. Any faces with which it leaves its phase are passed over, so its faces needn't be those that it has at other thicknesses. The bare film that its change counts from is only metastable, 0.24 J/m² over one that has left the phase, in r²SCAN+rVV10.", "r²SCAN+rVV10": -1.61, "r²SCAN": -1.469, "PBEsol": -1.415, "LDA": -1.809, "one-shot HSE06": -1.31}, {"member": "polar orthorhombic (Pca2₁), (110)", "r²SCAN+rVV10": -1.705, "r²SCAN": -1.562, "PBEsol": -1.496, "LDA": -1.877, "one-shot HSE06": -1.39}, {"member": "tetragonal (P4₂/nmc), (112)", "note": "A film that we count as having left this phase is 0.22 J/m² lower in r²SCAN+rVV10. Any faces with which it leaves its phase are passed over, so its faces needn't be those that it has at other thicknesses. The bare film that its change counts from is only metastable, 0.11 J/m² over one that has left the phase, in r²SCAN+rVV10. Some of its molecules are on no cation, and its levels depend on how those are turned, so they aren't compared.", "r²SCAN+rVV10": -1.609, "r²SCAN": -1.476, "PBEsol": -1.417, "LDA": -1.774, "one-shot HSE06": -1.342}], "agreement": {"margin": 0.03, "all methods": {"on_each_member's_sign": {"agree": 9, "disagree": 0}, "on_each_pair's_order": {"agree": 20, "disagree": 5, "too_close_to_tell": 11}}, "r²SCAN against r²SCAN+rVV10": {"on_each_member's_sign": {"agree": 9, "disagree": 0}, "on_each_pair's_order": {"agree": 24, "disagree": 0, "too_close_to_tell": 12}, "mean_difference": 0.133, "mean_absolute_difference_as_percent_of_the_mean_size": 8.4, "mean_absolute_difference_in_changes_between_members_as_percent_of_their_mean_size": 18.4}, "PBEsol against r²SCAN+rVV10": {"on_each_member's_sign": {"agree": 9, "disagree": 0}, "on_each_pair's_order": {"agree": 24, "disagree": 0, "too_close_to_tell": 12}, "mean_difference": 0.199, "mean_absolute_difference_as_percent_of_the_mean_size": 12.6, "mean_absolute_difference_in_changes_between_members_as_percent_of_their_mean_size": 25.1}, "LDA against r²SCAN+rVV10": {"on_each_member's_sign": {"agree": 9, "disagree": 0}, "on_each_pair's_order": {"agree": 22, "disagree": 1, "too_close_to_tell": 13}, "mean_difference": -0.167, "mean_absolute_difference_as_percent_of_the_mean_size": 10.5, "mean_absolute_difference_in_changes_between_members_as_percent_of_their_mean_size": 46.6}, "one-shot HSE06 against r²SCAN+rVV10": {"on_each_member's_sign": {"agree": 9, "disagree": 0}, "on_each_pair's_order": {"agree": 23, "disagree": 0, "too_close_to_tell": 13}, "mean_difference": 0.292, "mean_absolute_difference_as_percent_of_the_mean_size": 18.5, "mean_absolute_difference_in_changes_between_members_as_percent_of_their_mean_size": 30.8}}}, {"quantity": "the vacuum's level beside the polarisation's negative face, over that beside its positive one, in eV", "methods_and_checks": ["Single points, in VASP unless another code is named, on r²SCAN+rVV10 structures that the learned potential PET-MAD searched, at 0 K with static nuclei. One-shot HSE06 is HSE06's energy and levels on r²SCAN+rVV10's orbitals, without self-consistency. It hasn't been checked against measurements. A search with twice the effort, from another seed, found a lower form, by over 0.02 J/m², in 3 of 34 films with an ending or moved ions that keep their phase. The largest gain was 0.09 J/m², or 8% of their mean surface energy. The records give the forms so found, but a film with no such start may have missed as much. With hydrogen on the faces, the levels depend on which of several nearly tied arrangements is lowest. In 33 of our first 94 watered films with several forms, those within 0.1 eV of each other differed by over 0.5 eV in the vacuum's step, and by up to 1.9 eV, or 30% of an ionisation energy."], "members": [{"member": "polar orthorhombic (Pca2₁), (011)", "note": "Its faces have over 11 μC/cm² of uncancelled charge. The bare film that its change counts from is only metastable, 0.37 J/m² over one that has left the phase, in r²SCAN+rVV10.", "r²SCAN+rVV10": 2.05, "r²SCAN": 2.05, "PBEsol": 1.85, "LDA": 1.89}, {"member": "polar orthorhombic (Pca2₁), (101)", "note": "A film that we count as having left this phase is 0.31 J/m² lower in r²SCAN+rVV10. Its faces have over 11 μC/cm² of uncancelled charge. Any faces with which it leaves its phase are passed over, so its faces needn't be those that it has at other thicknesses. The bare film that its change counts from is only metastable, 0.24 J/m² over one that has left the phase, in r²SCAN+rVV10.", "r²SCAN+rVV10": 2.38, "r²SCAN": 2.37, "PBEsol": 2.2, "LDA": 2.24}], "agreement": {"margin": 0.05, "all methods": {"on_each_member's_sign": {"agree": 2, "disagree": 0}, "on_each_pair's_order": {"agree": 1, "disagree": 0}}, "r²SCAN against r²SCAN+rVV10": {"on_each_member's_sign": {"agree": 2, "disagree": 0}, "on_each_pair's_order": {"agree": 1, "disagree": 0}, "mean_difference": -0.005, "mean_absolute_difference_as_percent_of_the_mean_size": 0.2, "mean_absolute_difference_in_changes_between_members_as_percent_of_their_mean_size": 3.0}, "PBEsol against r²SCAN+rVV10": {"on_each_member's_sign": {"agree": 2, "disagree": 0}, "on_each_pair's_order": {"agree": 1, "disagree": 0}, "mean_difference": -0.19, "mean_absolute_difference_as_percent_of_the_mean_size": 8.6, "mean_absolute_difference_in_changes_between_members_as_percent_of_their_mean_size": 6.1}, "LDA against r²SCAN+rVV10": {"on_each_member's_sign": {"agree": 2, "disagree": 0}, "on_each_pair's_order": {"agree": 1, "disagree": 0}, "mean_difference": -0.15, "mean_absolute_difference_as_percent_of_the_mean_size": 6.8, "mean_absolute_difference_in_changes_between_members_as_percent_of_their_mean_size": 6.1}}}, {"quantity": "the polar shift in the film's middle, as a percentage of the crystal's", "methods_and_checks": ["Single points, in VASP unless another code is named, on r²SCAN+rVV10 structures that the learned potential PET-MAD searched, at 0 K with static nuclei. One-shot HSE06 is HSE06's energy and levels on r²SCAN+rVV10's orbitals, without self-consistency. It hasn't been checked against measurements. A search with twice the effort, from another seed, found a lower form, by over 0.02 J/m², in 3 of 34 films with an ending or moved ions that keep their phase. The largest gain was 0.09 J/m², or 8% of their mean surface energy. The records give the forms so found, but a film with no such start may have missed as much. With hydrogen on the faces, the levels depend on which of several nearly tied arrangements is lowest. In 33 of our first 94 watered films with several forms, those within 0.1 eV of each other differed by over 0.5 eV in the vacuum's step, and by up to 1.9 eV, or 30% of an ionisation energy."], "members": [{"member": "polar orthorhombic (Pca2₁), (011)", "note": "Its faces have over 11 μC/cm² of uncancelled charge. The bare film that its change counts from is only metastable, 0.37 J/m² over one that has left the phase, in r²SCAN+rVV10.", "r²SCAN+rVV10": 63.0}, {"member": "polar orthorhombic (Pca2₁), (101)", "note": "A film that we count as having left this phase is 0.31 J/m² lower in r²SCAN+rVV10. Its faces have over 11 μC/cm² of uncancelled charge. Any faces with which it leaves its phase are passed over, so its faces needn't be those that it has at other thicknesses. The bare film that its change counts from is only metastable, 0.24 J/m² over one that has left the phase, in r²SCAN+rVV10.", "r²SCAN+rVV10": 58.0}, {"member": "polar orthorhombic (Pca2₁), (110)", "r²SCAN+rVV10": 96.0}]}]}